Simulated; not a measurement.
{"formula": "NaMnInCl6", "space_group": "P4_2nm", "property": "band gap", "method": {"name": "HSE06, without phonons or spin–orbit coupling", "program": "dft", "known_error": "We have no test on such magnets, and in our tests on 44 magnetic insulators of 3d metals HSE06 missed the measured gap by 0.7 eV on average."}, "notes": ["Whether the gap is direct is judged in the zone of the magnetic cell, which is twice as large as the crystal's primitive cell and folds its bands.", "Excitations within a partly filled d shell can absorb light far below this gap.", "HSE06 with spin–orbit coupling isn't set up here for magnets.", "Spin–orbit coupling, which is left out, may change this gap.", "The remaining notes are on the crystal's structure and ground state.", "r²SCAN+U+rVV10 can choose the wrong magnetic order, or give one to a crystal that really has none."], "values": {"band_gap_eV": 3.99, "gap_type": "indirect, but nearly direct", "least_direct_gap_eV": 4.01, "band_gap_with_spin_orbit_eV": null, "sizes_of_the_largest_moments_within_atomic_spheres_μB": {"Mn": 4.5}}, "structure": {"cell": {"a": 6.12, "c": 11.55}, "sites": [["Na", "2a", 0, 0, 0], ["Mn", "2a", 0, 0, 0.3315], ["In", "2a", 0, 0, 0.6669], ["Cl", "4c", 0.1884, 0.1884, 0.4996], ["Cl", "4c", 0.2059, 0.2059, 0.1747], ["Cl", "4c", 0.2039, 0.2039, 0.8233]], "relaxed_in": "r²SCAN+U+rVV10 (U = 1.7 eV on Mn)", "starting_structure": "a calculated one from the Alexandria database"}, "ground_state": {"method": "r²SCAN+U+rVV10", "program": "dft", "energy_above_hull_meV_per_atom": 25, "band_gap_eV": 3.23, "magnetic_order": "antiferromagnetic"}, "run_times": {"this_property": ["HSE06 single point with band energies (36 atoms, 8 k-points, bands at 7 k-points, spin-polarised): 4.1 min on 32 vCPUs (Intel Xeon)."]}}